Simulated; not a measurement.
{"formula": "CuTe", "space_group": "Pmmn", "property": "sound speeds, the Debye temperature, and rough estimates of the thermal conductivity", "method": {"name": "Christoffel's equation for sound, starting from the crystal as relaxed in LAK", "program": "VASP 6.6.1", "run_in": "LAK", "by_quantity": ["Debye temperature, longitudinal speed of sound, transverse speed of sound: LAK, from the elastic constants"], "in_general": "The elastic constants, from strained cells in the ground state's own method, give the speeds and the Debye temperature. Cahill's model gives the conductivity of a glass, and Slack's formula a rough one for the crystal, with no scattering calculated and the anharmonicity guessed from Poisson's ratio. In our test on 51 measured crystals, with r²SCAN's elastic constants, Slack's was typically off by a factor of 2.6, either way. The ground state's own program gives the stresses. Our own scripts fit the elastic constants to them, and apply the published formulas.", "caveats": ["LAK has no long-range dispersion forces, so any speed that rests on contacts between neutral layers, chains or molecules is unsure."]}, "notes": ["LAK has no long-range dispersion forces, so any speed that rests on contacts between neutral layers, chains or molecules is unsure."], "caution": "Some of these results are doubtful; see the notes after them.", "structure": {"origin_choice": 2, "cell": {"a": 3.368, "b": 4.093, "c": 7.407}, "sites": [["Cu", "2a", 0.25, 0.25, 0.0331], ["Te", "2b", 0.25, 0.75, 0.2551]], "relaxed_in": "LAK", "starting_structure": "a measured one from the Crystallography Open Database"}, "values": {"longitudinal_sound_speed_of_a_polycrystal_in_km/s": 2.39, "shear_sound_speed_of_a_polycrystal_in_km/s": 1.25, "Debye_mean_of_the_sound_speeds_in_km/s": 1.31, "highest_sound_speed_in_any_direction_in_km/s": 3.42, "lowest_sound_speed_in_any_direction_in_km/s": 0.78, "acoustic_impedance_of_a_polycrystal_in_MRayl": 14.9, "Debye_temperature_from_the_elastic_constants_in_K": 133, "least_lattice_thermal_conductivity_at_300_K_by_Cahill's_model_in_W/(m_K)": 0.31, "lattice_thermal_conductivity_at_300_K_by_Slack's_formula_in_W/(m_K)": null}, "notes_on_the_results": {"notes": ["Sound, from the elastic constants by VASP's LAK: in a polycrystal 2.39 km/s lengthwise and 1.25 in shear, from a bulk modulus of 22.6 GPa, a shear modulus of 9.7 GPa and a density of 6.22 g/cm³. Its acoustic impedance is 14.9 MRayl.", "The three waves' speeds in km/s are 2.18, 1.72 and 0.78 along a; 3.42, 1.72 and 1.08 along b; 2.15, 1.08 and 0.78 along c. Over all directions they range from 0.78 to 3.42.", "Debye temperature: 133 K, from a mean speed of 1.31 km/s, which is over the single crystal's directions and weights the slowest waves most.", "Cahill's model gives 0.31 W/(m K) at 300 K for the conductivity that its lattice would have as a glass, which is roughly the least that it could have.", "In LAK it is a metal, whose electrons carry and scatter heat, so Slack's estimate is left out.", "A strain moves atoms by up to 0.07 Å, so a constant may depend on the strain's size."]}, "run_times": {"this_calculation": ["The learned potential PET-OMat, finite-difference Hessian to precondition DFT's relaxation, 7 runs (4 atoms): 9 to 12 s each on 4 vCPUs (AMD EPYC), summing to 73 s.", "VASP, LAK relaxation in a fixed cell for the elastic constants, 7 runs (4 atoms, 3,960 k-points): from 4.9 min (3 steps) to 33 min (11 steps) on 32 vCPUs, summing to 2.1 h.", "VASP, LAK single point for the elastic constants (4 atoms, 3,960 k-points): 4.5 min on 16 vCPUs (Intel Xeon).", "Together these used 68 vCPU-hours."]}}